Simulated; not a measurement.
{"formula": "Pd14AgSb", "space_group": "P4/mmm", "property": "relaxed structure and formation energy", "method": {"name": "r²SCAN", "program": "dft", "known_error": "On alloys and other crystals with few anions or none in our tests, it missed measured formation enthalpies by 0.05 eV per atom and volumes by 1.5% on average. Its competing phases and elements may have used any of our builds. Put on one zero, their energies agreed within 0.13 meV per atom in nine of ten, but about one magnetic run in fifty ended in another state."}, "notes": ["A learned potential took the relaxation's first steps, and DFT finished it. No distortion of lower symmetry was looked for, except any that an order of spins or orbitals brings, so the crystal may be unstable against one.", "The values with spin–orbit coupling rest on a further run, with no atom moved. All the others leave it out.", "The hull is built from a list of measured and predicted phases of these elements, in the same method. Most of those were relaxed by a learned potential and then loosely by DFT, which in a few left the potential's cell as it was.", "In our tests the cohesive energies of 22 transition metals missed by 0.4 eV per atom on average, and a compound carries its elements' errors in proportion.", "The states at the Fermi level are averaged over about 0.1 eV.", "A label such as Pd1 counts that element's sites, in the structure's order.", "The formation energy is relative to fcc Pd (ferromagnetic in r²SCAN, unlike the real metal; the moments lower that metal by about 10 meV per Pd atom), fcc Ag and rhombohedral Sb.", "Our list of phases has no other structure of this formula, so none was compared."], "structure": {"cell": {"a": 5.595, "c": 7.831}, "sites": [["Pd", "1a", 0, 0, 0], ["Pd", "1c", 0.5, 0.5, 0], ["Pd", "2e", 0, 0.5, 0.5], ["Pd", "2f", 0, 0.5, 0], ["Pd", "8r", 0.251, 0.251, 0.2486], ["Ag", "1b", 0, 0, 0.5], ["Sb", "1d", 0.5, 0.5, 0.5]], "relaxed_in": "r²SCAN", "before_relaxation": {"source": "a calculated one from the Alexandria database", "space_group": "P4/mmm", "cell": {"a": 5.675, "c": 7.853}, "sites": [["Pd", "1a", 0, 0, 0], ["Pd", "1c", 0.5, 0.5, 0], ["Pd", "2e", 0, 0.5, 0.5], ["Pd", "2f", 0, 0.5, 0], ["Pd", "8r", 0.2512, 0.2512, 0.2486], ["Ag", "1b", 0, 0, 0.5], ["Sb", "1d", 0.5, 0.5, 0.5]]}}, "values": {"formation_energy_eV_per_atom": -0.126, "energy_above_hull_meV_per_atom": 4, "cohesive_energy_eV_per_atom": 4.05, "band_gap_eV": 0.0, "states_at_fermi_level_per_eV_per_atom": 1.17, "unenhanced_sommerfeld_coefficient_mJ_per_K2_per_mol_of_atoms": 2.77, "density_g_per_cm3": 11.65, "volume_Å3_per_atom": 15.32, "magnetic_order": "none", "formation_energy_with_spin_orbit_eV_per_atom": -0.125, "band_gap_with_spin_orbit_eV": 0.0, "states_at_fermi_level_with_spin_orbit_per_eV_per_atom": 1.14, "dimensions_of_bonding": 3, "is_polar": false, "nearest_neighbours_Å": {"Pd–Pd": 2.77, "Pd–Sb": 2.79, "Pd–Ag": 2.8}, "neighbours": {"Pd1, Pd2 and Pd4": "12 Pd at 2.77 to 2.80 Å [cuboctahedron]", "Pd3": "8 Pd at 2.79 Å, 2 Ag at 2.80 Å and 2 Sb at 2.80 Å [cuboctahedron]", "Pd5": "10 Pd at 2.77 to 2.81 Å, 1 Sb at 2.79 Å and 1 Ag at 2.80 Å [cuboctahedron]", "Ag": "12 Pd at 2.80 Å [cuboctahedron]", "Sb": "12 Pd (8 at 2.79 and 4 at 2.80 Å) [cuboctahedron]"}, "shortest_distances_of_other_pairs_Å": {"Ag–Sb": 3.96}, "lowest_mixture_of_other_formulas": [{"formula": "Pd13Sb2", "space_group": "P-1", "share_of_atoms": 0.469, "formation_energy_eV_per_atom": -0.256, "structure_is_by_analogy": true}, {"formula": "Pd", "share_of_atoms": 0.406}, {"formula": "PdAg", "space_group": "R-3m", "share_of_atoms": 0.125, "formation_energy_eV_per_atom": -0.076, "structure_is_from": "the Materials Project"}], "energy_above_that_mixture_meV_per_atom": 4}, "notes_on_the_results": {"notes": ["The relaxed crystal is itself among the listed phases, one from Alexandria.", "No lower state came from starting with parallel or opposed spins. The first, coarse run had moments, which died in the relaxation."]}, "run_times": {"relaxation_and_ground_state": ["The learned potential PET-MAD, first guess at the structure, which DFT may not use (16 atoms): 11 s on 4 vCPUs (AMD EPYC).", "r²SCAN single point, 21 runs (16 atoms): from 9 s (150 k-points, light settings) to 82 s (150 k-points, spin-polarised, light settings) on 4 vCPUs, summing to 14 min.", "r²SCAN relaxation (16 atoms, 150 k-points, spin-polarised, 4 steps): 18 s on 16 vCPUs (AMD EPYC).", "r²SCAN relaxation (16 atoms, 150 k-points, spin-polarised, 4 steps): 38 s on 4 vCPUs (AMD EPYC 9R45).", "r²SCAN single point with band energies (16 atoms, 245 k-points, bands at 100 k-points): 27 s on 4 vCPUs (AMD EPYC 9R45).", "r²SCAN single point with density of states (16 atoms, 72 k-points, 576-point k-mesh for the density of states): 32 s on 4 vCPUs (Intel Xeon 6975P-C).", "r²SCAN+SOC single point with density of states (16 atoms, 72 k-points, 576-point k-mesh for the density of states): 2.6 min on 4 vCPUs (Intel Xeon 6975P-C).", "Together these used 79 vCPU-minutes."]}}